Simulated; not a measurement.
{"formula": "La2Ni3RhSn4", "space_group": "P-4m2", "property": "Bader charges", "method": {"name": "r²SCAN, with Bader's analysis of the density", "program": "our DFT code", "known_error": "In our tests on over 100 crystals, our DFT code's and VASP's mean charges of an element differed by 0.01 e in the median, and by about 0.3 e at most, in perchlorates, where our DFT code's match a calculation with all the electrons."}, "notes": ["Sites are numbered by element in the order of the structure's list, and are given only where an element's atoms differ by 0.05 e or more.", "A Bader charge is not an oxidation state: in a salt it's usually smaller, and in an alloy it also counts how the atoms share the space.", "Our own script averages the atoms' charges, and gives any maximum of the density on a bond between two like atoms of a non-metal or metalloid to those atoms.", "Electrons between the atoms, as in an electride, count as an atom's unless the density has a maximum there.", "The values leave out spin–orbit coupling.", "The remaining notes are on the crystal's structure and ground state.", "r²SCAN can give a metal moments that are too large, or that the real one lacks, and can choose the wrong order."], "caution": "The crystal's structure or ground state is in some doubt; see the notes after the results.", "values": {"mean_charges_e": {"La": 1.54, "Ni": -0.59, "Rh": -0.93, "Sn": -0.1}, "charges_of_unlike_sites_e": {"Ni1": -0.38, "Ni2": -0.69}, "mean_basin_volumes_Å3": {"La": 22.4, "Ni": 16.9, "Rh": 21.6, "Sn": 22.5}}, "structure": {"cell": {"a": 4.469, "c": 10.362}, "sites": [["La", "2g", 0, 0.5, 0.2447], ["Ni", "1a", 0, 0, 0], ["Ni", "2g", 0, 0.5, 0.6243], ["Rh", "1b", 0.5, 0.5, 0], ["Sn", "1c", 0.5, 0.5, 0.5], ["Sn", "1d", 0, 0, 0.5], ["Sn", "2g", 0, 0.5, 0.8683]], "relaxed_in": "r²SCAN", "starting_structure": "a calculated one from the Alexandria database"}, "ground_state": {"method": "r²SCAN", "program": "our DFT code", "energy_above_hull_meV_per_atom": 19, "magnetic_order": "ferromagnetic", "kind_of_order_is_decided_in_this_method": false}, "notes_on_the_results": {"notes": ["The remaining notes are on the crystal's structure and ground state.", "The magnetic order is undecided, since the lowest states are too close to rank with confidence."]}, "run_times": {"this_property": ["Our DFT code, r²SCAN single point with Bader charges (10 atoms, 512 k-points, spin-polarised): 38 s on 16 vCPUs (AMD EPYC)."]}}